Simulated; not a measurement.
{"title": "The residual resistivity of NiAl (CsCl type) with vacancies on sites of Ni, 2.8 for each 100 of all its sites, which is 6% of its Ni sites", "composition, at.%": {"Ni": 48.5, "Al": 51.5}, "the perfect crystal": "NiAl (CsCl type), Pm-3m (221)", "series": ["The residual resistivity of NiAl (CsCl type) with vacancies on sites of Ni", "The residual resistivity of NiAl (CsCl type) with defects, about 3 for each 100 of all the crystal's sites", "The residual resistivity of aluminides with vacancies on sites of the other element, about 3 for each 100 of all the crystal's sites"], "method": "The Kubo–Greenwood formula, summed by our own script on the levels and velocities of plane-wave PAW DFT in VASP 6.6.1, in r²SCAN, PBEsol and LDA, all on structures that PBEsol relaxed at 400 eV on 2×2×2 k-points. Each method has one self-consistent run on each cell, on 8 other inequivalent k-points, at 400 eV, with a Gaussian smearing of 0.1 eV and the PBE PAW datasets Al and Ni. These cells have no spin, since PBEsol, begun with parallel moments, had kept none over 0.15 μB by the end of its relaxation, though its iterations can lose weak ones. A periodic cell conducts perfectly by itself, so each one's conductivity, as a mean over directions, was summed with an added scattering rate η of 0.1 to 0.5 eV (a Lorentzian's half width), and fitted to 1/(ρ + aη) + cη. The result is the cells' mean ρ, and the extrapolation is our own. The atoms are at rest, so it leaves out phonons, as well as grain boundaries, surfaces, spin–orbit coupling and localisation beyond the cell.", "structures found by": "Three supercells of different shapes each had 106 Ni and 106 Al sites. In each, 6 random Ni atoms were taken out. Each cell was shaken and relaxed on the learned potential PET-MAD, and PBEsol then relaxed its atoms and its cell. The disorder is frozen in, and wasn't annealed. We didn't calculate whether the crystal would hold so much, or would hold it in this form, so a real film may instead have other defects, clusters or a second phase.", "our tests": "We compared about 680 of our results with about 3 defects for each 100 sites, in PBEsol, with the dilute limit by another method and program, which they needn't match exactly. In hosts with ample carriers, about 530 defects with no spin gave a median of 0.99 times that limit, with four fifths between 0.78 and 1.22 times, and all between 0.3 and 2.5. Another 70 weak scatterers, whose limit is under 5 µΩ·cm, gave 0.8 to 2.3 times, and 34 that were run with spin 0.2 to 1.9. In semimetals and other hosts with few carriers, 46 gave 0.1 to 3.3 times. That leaves out the cases that we call unresolved and ten whose guests lay in another place, and no larger amount was compared. The functionals share these errors, so their spread is no bound on them.", "lab check": "This method narrowly passed its lab check on crystals. r²SCAN (or PBEsol, for three with moments) was off by a factor of 1.32 on average, where our limit for passing is 1.35, against the measured residual resistivities of 21 crystals with 2 to 26% of vacancies or solutes. It gave 0.6 to 1.3 times the measured value, but 3.5 times for one nitride whose perfect crystal is unstable. It put in the right order all ten pairs that differ only in amount, and whose measured values differ by over 20%. None had interstitials or exchanged atoms, and none was of NiAl, TiN, Ru, Mo, Rh or Ir.", "results": {"r²SCAN": {"the residual resistivity, in µΩ·cm": 10.7, "the same from each cell alone, µΩ·cm": [9.9, 11.3, 10.7], "the same from η of 0.2 to 0.6 eV, µΩ·cm": 11.8, "the same for the perfect crystal, which should give zero, µΩ·cm": 0.3, "states at the Fermi level, per eV and atom": 0.38, "the perfect crystal's states there": 0.38}, "PBEsol": {"the residual resistivity, in µΩ·cm": 10.1, "the same from each cell alone, µΩ·cm": [9.1, 10.7, 10.3], "the same from η of 0.2 to 0.6 eV, µΩ·cm": 11.2, "the same for the perfect crystal, which should give zero, µΩ·cm": 0.3, "states at the Fermi level, per eV and atom": 0.39, "the perfect crystal's states there": 0.39}, "LDA": {"the residual resistivity, in µΩ·cm": 9.8, "the same from each cell alone, µΩ·cm": [8.9, 10.4, 10.3], "the same from η of 0.2 to 0.6 eV, µΩ·cm": 10.9, "the same for the perfect crystal, which should give zero, µΩ·cm": 0.3, "states at the Fermi level, per eV and atom": 0.39, "the perfect crystal's states there": 0.39}}, "the methods' range, as % of their mean": 9, "the resistivity over the number of defects for each 100 of all the sites, µΩ·cm": {"r²SCAN": 3.8, "PBEsol": 3.6, "LDA": 3.5}, "each element's rough share of the states at the Fermi level within the atoms' spheres, in r²SCAN, %": {"Ni": 91, "Al": 9}, "the relaxed cells, in PBEsol": {"density, g/cm³": 5.88, "the perfect crystal's density, g/cm³": 6.1, "swelling over the perfect crystal with as many sites, % by volume (unsure by 0.5 points or more)": -0.4, "the largest principal strain of any cell against the perfect crystal, at equal volumes, % (unsure by up to 2 points)": 0.3, "rms move of the atoms from their sites, Å": 0.04, "shortest and typical distance from an atom of the first element to the nearest of the second, Å": {"Ni–Ni": [2.76, 2.82], "Ni–Al": [2.43, 2.46], "Al–Al": [2.7, 2.83]}}, "the first cell": {"vectors, Å": [[0.007, -11.415, 5.71], [2.841, -5.701, -11.404], [14.289, 2.853, 2.87]], "atoms, Å": [["Al", 4.26, -9.92, -7.14], ["Al", 4.28, -15.7, -4.27], ["Al", 4.32, -12.8, -4.3], ["Al", 4.28, -12.85, -1.42], ["Al", 4.32, -9.99, -4.32], ["Al", 4.27, -9.98, -1.42], ["Al", 4.31, -10.01, 1.47], ["Al", 4.32, -10.03, 4.25], ["Al", 4.27, -7.22, -7.13], ["Al", 4.32, -7.17, -4.3], ["Al", 4.28, -7.13, -1.42], ["Al", 4.28, -7.12, 1.44], ["Al", 4.25, -7.09, 4.33], ["Al", 4.28, -4.25, -7.13], ["Al", 4.27, -4.28, -4.28], ["Al", 4.28, -4.28, -1.42], ["Al", 4.3, -4.28, 1.41], ["Al", 7.08, -9.99, -7.06], ["Al", 4.32, -12.81, 1.46], ["Al", 4.31, -1.4, -1.45], ["Al", 4.32, -1.4, 1.47], ["Al", 7.16, -15.74, -4.21], ["Al", 7.1, -12.79, -4.3], ["Al", 7.14, -12.84, -1.41], ["Al", 7.1, -9.98, -4.3], ["Al", 7.15, -9.98, -1.41], ["Al", 7.1, -10.02, 1.48], ["Al", 7.11, -10.01, 4.26], ["Al", 7.13, -7.14, -7.11], ["Al", 7.1, -7.17, -4.29], ["Al", 7.14, -7.14, -1.41], ["Al", 7.14, -7.13, 1.44], ["Al", 7.15, -7.14, 4.3], ["Al", 9.99, -12.84, -4.27], ["Al", 7.16, -4.3, -7.16], ["Al", 7.14, -4.28, -4.27], ["Al", 7.14, -4.28, -1.41], ["Al", 7.14, -4.28, 1.44], ["Al", 7.16, -4.28, 4.29], ["Al", 7.11, -12.81, 1.47], ["Al", 7.1, -1.39, -1.45], ["Al", 7.1, -1.4, 1.48], ["Al", 9.95, -7.09, -7.14], ["Al", 9.94, -4.3, -9.93], ["Al", 9.99, -12.84, -1.4], ["Al", 10.0, -9.98, -4.25], ["Al", 9.99, -9.99, -1.41], ["Al", 10.01, -9.99, 1.44], ["Al", 10.01, -9.99, 4.31], ["Al", 10.0, -7.13, -4.25], ["Al", 10.0, -7.13, -1.41], ["Al", 10.0, -7.13, 1.44], ["Al", 10.0, -7.14, 4.3], ["Al", 12.85, -12.85, -4.25], ["Al", 9.95, -4.31, -7.14], ["Al", 9.98, -4.28, -4.27], ["Al", 9.98, -4.28, -1.41], ["Al", 10.0, -4.27, 1.44], ["Al", 10.0, -4.27, 4.29], ["Al", 9.99, -1.43, -4.28], ["Al", 9.99, -1.42, -1.4], ["Al", 10.0, -1.43, 1.43], ["Al", 12.84, -7.13, -7.11], ["Al", 10.0, 1.42, 1.43], ["Al", 12.85, -12.85, -1.41], ["Al", 12.85, -9.98, -4.26], ["Al", 12.86, -9.99, -1.4], ["Al", 12.86, -9.99, 1.44], ["Al", 12.86, -9.98, 4.3], ["Al", 12.84, -7.13, -4.26], ["Al", 12.85, -7.13, -1.4], ["Al", 12.86, -7.13, 1.44], ["Al", 12.87, -7.13, 4.3], ["Al", 12.88, -7.13, 7.16], ["Al", 12.84, -4.27, -7.12], ["Al", 12.88, -4.24, -4.23], ["Al", 12.89, -4.25, -1.44], ["Al", 12.86, -4.28, 1.45], ["Al", 12.86, -4.28, 4.3], ["Al", 15.71, -9.98, -4.25], ["Al", 12.89, -1.46, -4.24], ["Al", 12.89, -1.46, -1.45], ["Al", 12.85, -1.43, 1.44], ["Al", 12.89, -1.4, 4.33], ["Al", 12.86, 1.43, 1.43], ["Al", 15.74, -4.32, -7.08], ["Al", 15.72, -12.82, -1.41], ["Al", 15.72, -9.98, -1.4], ["Al", 15.73, -9.98, 1.45], ["Al", 1.43, -12.84, 1.43], ["Al", 15.74, -7.1, -4.31], ["Al", 15.7, -7.14, -1.39], ["Al", 1.44, -9.98, -1.43], ["Al", 1.43, -9.97, 1.43], ["Al", 1.43, -9.99, 4.3], ["Al", 15.71, -4.28, -4.26], ["Al", 15.68, -4.24, -1.44], ["Al", 1.44, -7.14, -1.42], ["Al", 1.44, -7.14, 1.44], ["Al", 4.32, -12.79, -7.08], ["Al", 15.68, -1.46, -4.22], ["Al", 1.41, -4.31, -4.31], ["Al", 1.45, -4.27, -1.43], ["Al", 1.39, -4.24, 1.45], ["Al", 1.43, -1.43, -1.42], ["Al", 4.24, -7.16, -9.94], ["Ni", 0.02, -5.75, 2.86], ["Ni", 2.85, -5.73, -11.38], ["Ni", 2.88, -14.24, -5.7], ["Ni", 2.86, -14.27, -2.85], ["Ni", 2.83, -11.36, -5.72], ["Ni", 2.87, -11.42, -2.87], ["Ni", 2.88, -11.4, 0.03], ["Ni", 2.82, -11.42, 2.86], ["Ni", 2.81, -8.56, -5.66], ["Ni", 2.87, -8.55, -2.89], ["Ni", 2.86, -8.56, 0.01], ["Ni", 2.88, -8.56, 2.89], ["Ni", 2.85, -5.67, -8.53], ["Ni", 2.92, -5.75, -5.73], ["Ni", 2.84, -5.71, -2.87], ["Ni", 2.85, -5.7, 0.03], ["Ni", 2.84, -5.66, 2.84], ["Ni", 2.84, -2.86, -5.7], ["Ni", 2.87, -2.84, -2.86], ["Ni", 2.86, -2.83, 0.03], ["Ni", 2.89, 0.0, 0.02], ["Ni", 5.72, -14.31, -5.69], ["Ni", 5.73, -14.25, -2.86], ["Ni", 5.71, -11.38, -2.82], ["Ni", 5.71, -11.41, -0.03], ["Ni", 5.76, -8.56, -8.57], ["Ni", 5.71, -8.57, -2.82], ["Ni", 5.71, -8.57, 0.02], ["Ni", 5.7, -8.5, 2.87], ["Ni", 5.69, -8.58, 5.72], ["Ni", 5.64, -5.75, -8.52], ["Ni", 5.71, -5.68, -5.72], ["Ni", 5.7, -5.71, -2.86], ["Ni", 5.71, -5.71, 0.0], ["Ni", 5.7, -5.7, 2.89], ["Ni", 5.71, -2.85, -5.69], ["Ni", 5.71, -2.89, -2.84], ["Ni", 5.71, -2.82, 0.0], ["Ni", 5.69, -2.91, 2.88], ["Ni", 5.71, 0.0, 0.01], ["Ni", 8.55, -14.22, -2.84], ["Ni", 8.58, -11.38, -5.69], ["Ni", 8.55, -11.42, -2.86], ["Ni", 8.55, -11.41, 0.04], ["Ni", 8.61, -11.41, 2.87], ["Ni", 8.59, -8.56, -5.7], ["Ni", 8.55, -8.57, -2.85], ["Ni", 8.57, -8.57, 0.03], ["Ni", 8.55, -8.59, 2.87], ["Ni", 8.56, -8.58, 5.72], ["Ni", 8.54, -5.73, -5.65], ["Ni", 8.55, -5.71, -2.85], ["Ni", 8.57, -5.71, 0.01], ["Ni", 8.58, -5.71, 2.87], ["Ni", 8.55, -2.86, -5.7], ["Ni", 8.55, -2.83, -2.84], ["Ni", 8.55, -2.83, 0.02], ["Ni", 8.54, -2.83, 2.86], ["Ni", 8.52, 0.0, 0.02], ["Ni", 11.39, -14.29, -2.83], ["Ni", 11.41, -11.41, -5.68], ["Ni", 11.43, -11.42, -2.83], ["Ni", 11.43, -11.43, 0.02], ["Ni", 11.44, -11.43, 2.87], ["Ni", 11.4, -8.55, -5.69], ["Ni", 11.43, -8.55, -2.82], ["Ni", 11.43, -8.56, 0.02], ["Ni", 11.43, -8.56, 2.87], ["Ni", 11.45, -8.56, 5.73], ["Ni", 11.45, -5.7, -8.54], ["Ni", 11.41, -5.69, -5.7], ["Ni", 11.45, -5.68, -2.83], ["Ni", 11.43, -5.69, 0.01], ["Ni", 11.43, -5.7, 2.87], ["Ni", 11.42, -5.71, 5.72], ["Ni", 11.42, -2.86, -5.68], ["Ni", 11.38, -2.85, -2.83], ["Ni", 11.45, -2.85, -0.01], ["Ni", 11.44, -2.84, 2.88], ["Ni", 11.44, -0.01, 0.0], ["Ni", 11.44, 0.0, 2.89], ["Ni", 14.29, -14.27, -2.81], ["Ni", 14.28, -11.4, -2.83], ["Ni", 14.29, -11.44, 0.04], ["Ni", 14.29, -11.38, 2.88], ["Ni", 14.29, -8.54, -5.69], ["Ni", 14.3, -8.54, -2.84], ["Ni", 14.29, -8.56, 0.03], ["Ni", 14.29, -8.57, 2.87], ["Ni", 14.31, -8.55, 5.73], ["Ni", 14.24, -5.68, -5.67], ["Ni", 14.3, -5.74, -2.85], ["Ni", 14.28, -5.68, 0.01], ["Ni", 14.29, -5.72, 2.87], ["Ni", 14.31, -5.68, 5.74], ["Ni", 14.31, -2.86, -5.73], ["Ni", 14.29, -2.85, 0.06], ["Ni", 14.3, -2.83, 2.88], ["Ni", 14.29, -0.03, 0.01], ["Ni", 14.28, 0.0, 2.83]]}, "run_times": ["relaxations with the learned potential PET-MAD, and not DFT, 4 runs (206 to 212 atoms): 24 to 32 s each on 4 vCPUs (AMD EPYC).", "PBEsol test for moments, in VASP, 4 runs (206 to 212 atoms): 1,526 to 1,953 s each on 32 vCPUs (AMD EPYC).", "PBEsol relaxation, in VASP, 4 runs (206 to 212 atoms): 535 to 1,368 s each on 32 vCPUs (AMD EPYC, Intel Xeon).", "r²SCAN single point with optical matrix elements, in VASP, 6 runs (206 to 212 atoms): 1,654 to 4,125 s each on 32 vCPUs (AMD EPYC, Intel Xeon).", "PBEsol single point with optical matrix elements, in VASP, 6 runs (206 to 212 atoms): 1,438 to 1,746 s each on 32 vCPUs (AMD EPYC, Intel Xeon).", "LDA single point with optical matrix elements, in VASP, 6 runs (206 to 212 atoms): 1,255 to 3,003 s each on 32 vCPUs (AMD EPYC)."]}